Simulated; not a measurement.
{"formula": "KYbSe2", "space_group": "R-3m", "property": "orbital make-up of the electronic states", "method": {"name": "r²SCAN+rVV10, with Löwdin's projections of the states", "program": "our DFT code", "known_error": "In our tests on 61 crystals, our DFT code and VASP agreed within 0.05 eV on a centre and 1 point on a share nine times in ten, but another choice of orbitals often changes a share by 10 to 60% of itself, and typically moves a centre by 0.1 eV, or by 0.3 for an early metal's d and 0.7 for a metal's p."}, "notes": ["Our DFT code projects the states on free atoms' orbitals, made orthogonal by Löwdin's method, and our own script averages over energy, so counts and shares are approximate.", "A shell's centre is the mean energy of the middle 80% of its filled states, over all its element's atoms, and its marks are the means around their 10% and 90% points. Its count includes its share of the bonds, so a formally empty shell has one too.", "Energies are from the Fermi level, and states are counted down to −12 eV, or −17 for K 3p, Yb 5d and Se 4p. A shell may have gaps between its marks, so its centre is a mean and needn't be a level. Weight in a distant band can pull a mark far out, and the centre too.", "Densities of states are of both spins, and are converged to about 5%, except beside narrow peaks and in dips. Those at the Fermi level are averaged over about 0.1 eV, so beside a steep edge they take in its tail.", "The empty d shell of K isn't projected on, though those of Ca, Sr and Ba are. So the other atoms' figures take in part of that weight, and can read up to about a fifth higher than they would beside one of those three.", "The rest of the states lies in shells that aren't named, such as most elements' outer s, or in no orbital, as between the atoms. Most metals' empty p shells aren't projected on, so their neighbours' counts and shares take in part of that weight.", "The d shell of Yb is wide enough to take in part of the neighbours' states, so its weight in the filled states and at the Fermi level can be too high.", "These states are calculated without spin–orbit coupling, which would split Se 4p and Yb 4f.", "The remaining notes are on the crystal's structure and ground state.", "r²SCAN binds trivalent Yb too weakly, by about 0.6 eV for each Yb atom beyond its usual error, and divalent YbCl₂ by 0.4, in our tests against measurement. It also puts Yb's filled 4f levels too high, which narrows the gap of a compound of divalent Yb or closes it.", "r²SCAN+rVV10 can give a metal moments that are too large, or that the real one lacks, and can choose the wrong order."], "caution": "The crystal's structure or ground state is in some doubt; see the notes after the results.", "values": {"filled_shells": {"K 3p": {"electrons_per_atom": 6.0, "centre_eV": -13.22, "lower_mark_eV": -13.4, "upper_mark_eV": -12.9}, "Yb 5d": {"electrons_per_atom": 1.9, "centre_eV": null, "lower_mark_eV": null, "upper_mark_eV": -1.1}, "Yb 4f": {"electrons_per_atom": 13.3, "centre_eV": -1.54, "lower_mark_eV": -2.2, "upper_mark_eV": -0.8}, "Se 4p": {"electrons_per_atom": 4.8, "centre_eV": -1.59, "lower_mark_eV": -2.8, "upper_mark_eV": -0.6}}, "states_at_the_fermi_level_per_eV_per_atom": 0.76, "mean_states_per_eV_per_atom_in_ranges_from_the_fermi_level": {"−1.5 to 0 eV": 1.68, "−0.3 to 0 eV": 0.36, "0 to 0.3 eV": 0.83, "0 to 1.5 eV": 0.17}, "shares_at_the_fermi_level_percent": {"Yb 4f": 68, "Se 4p": 30, "Yb 5d": 1, "the rest": 1}, "states_at_the_fermi_level_per_eV_per_atom_of_its_element": {"Yb 5d": 0.03, "Yb 4f": 2.06, "Se 4p": 0.46}}, "structure": {"cell": {"a": 4.158, "c": 22.481}, "sites": [["K", "3a", 0, 0, 0], ["Yb", "3b", 0, 0, 0.5], ["Se", "6c", 0, 0, 0.2346]], "relaxed_in": "r²SCAN+rVV10", "starting_structure": "a measured one from the Crystallography Open Database"}, "ground_state": {"method": "r²SCAN+rVV10", "program": "our DFT code", "energy_above_hull_meV_per_atom": 0, "magnetic_order": "antiferromagnetic"}, "notes_on_the_results": {"notes": ["Part of Yb 5d lies far down, among the s bands, which pull its lower mark down to −11.7 eV, and can pull its centre too, which comes out at −3.87 eV, so neither is given as a value.", "Within 1.5 eV of the Fermi level the density of states, per eV and atom and averaged over about 0.1 eV, is highest (3.30) at −0.90 eV. It stays above half of that from −1.98 to −0.63 eV. Within 1.5 eV of the Fermi level it is lowest (0.000) at the upper end of that range.", "The remaining notes are on the crystal's structure and ground state.", "With an open 4f shell on Yb, the crystal may really have a gap: in our tests r²SCAN left none in NaYbS₂, to which HSE06 gave 2.2 eV."]}, "run_times": {"this_property": ["Our DFT code, r²SCAN+rVV10 single point with density of states (8 atoms, 405 k-points, 2,304-point k-mesh for the density of states, spin-polarised): 92 s on 16 vCPUs (AMD EPYC)."]}}